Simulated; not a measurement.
{"formula": "Cu2HgSiSe4", "space_group": "Pmn2_1", "property": "point defect", "of": {"defect": "Cu vacancy"}, "method": {"name": "DD-RSH-CAM supercell at one k-point, with the atoms held where r²SCAN left them after a search in PBEsol, and corrected for its size", "program": "VASP 6.6.1, with our DFT code for the band gap and the permittivities, and pydefect 0.10.1 for the correction", "known_error": "This sort of defect wasn't checked systematically, but donors' levels deeper than 0.1 eV were 0.4 eV from measured ones on average, and anion vacancies' 0.2 eV."}, "notes": ["Those differ slightly, which adds to the error of any difference between the runs, and can by itself fail a check.", "A shallow level's depth isn't the hybrid's own, since the model takes its mass and permittivity from the study in r²SCAN.", "The remaining notes are on the crystal's structure and ground state.", "The ground state's two gaps alone don't show whether spin–orbit coupling has inverted the bands.", "r²SCAN puts Cu's and Ag's filled d levels too high, so such a compound's gap is typically 0.6 to 1.1 eV too narrow, and can close."], "caution": "Some of these results are doubtful; see the notes after them.", "structure": {"cell": {"a": 8.035, "b": 6.81, "c": 6.589}, "sites": [["Cu", "4b", 0.2517, 0.1738, 0], ["Hg", "2a", 0, 0.6493, 0.002], ["Si", "2a", 0, 0.3214, 0.4939], ["Se", "2a", 0, 0.2886, 0.8426], ["Se", "2a", 0, 0.6492, 0.4066], ["Se", "4b", 0.2268, 0.1574, 0.3642]], "relaxed_in": "r²SCAN", "starting_structure": "a calculated one from the Materials Project"}, "values": {"host_band_gap_eV": 1.45, "stable_charges": [0, -1], "transition_levels": [{"charges": "0/-1", "above_valence_band_eV": 0.04, "below_conduction_band_eV": 1.41, "kind": "shallow acceptor"}]}, "ground_state": {"method": "r²SCAN", "program": "our DFT code", "energy_above_hull_meV_per_atom": 0, "magnetic_order": "none"}, "notes_on_the_results": {"notes": ["Charges from +1 to −1 were calculated, in a supercell of 48 atoms whose images lie 9.5 Å apart. There, at one mean-value k-point, away from Γ, VASP relaxed six defect structures with PBEsol, and then, with r²SCAN, the best at each charge that the defect held. A relaxation stops, often at its first step in the second functional, once it is predicted to gain under 4 meV more in the first or 8 meV in the second, and that gain is counted. One that runs out of steps may have up to 50 meV left. The size correction (after Kumagai and Oba) uses a static permittivity of 11.8 to 17.4 by axis, from our DFT code's perturbation theory with r²SCAN. That functional gives this crystal a direct gap of only 0.30 eV, so the permittivity is a rough one, from a coarse k-mesh that avoids the points of high symmetry.", "VASP then ran DD-RSH-CAM on two of the defect's structures and on the perfect cell, with the atoms held. Those are the states that were stable in r²SCAN or might become so, and the hybrid hasn't tested any other charge. The valence-band top is the perfect cell's highest level, moved by r²SCAN's step from its k-point to the true top, and the gap of 1.4 eV is DD-RSH-CAM's by our DFT code. These values leave out spin–orbit coupling, which narrows the ground state's gap by 0.02 eV. DD-RSH-CAM's share of exact exchange falls from 100% at short range to 10% at long range, which is the inverse of the crystal's electronic permittivity, and is half way between at 0.4 Å. In our tests DD-RSH-CAM gives Cu₂O its measured gap, but makes those of CuCl, CuBr and CuI 0.5 to 0.8 eV too wide.", "As the Fermi level rises through the gap, the defect's charge goes from 0 to −1. (0/−1) is shallow: no deeper state of its hole was found, and a hydrogen-like model with a calculated band mass of 0.55 free-electron masses binds it by roughly 0.037 eV. No positive state was found to be stable in the gap.", "Counting from the valence-band top, the study from r²SCAN's energies, in HSE06's gap of 1.0 eV, has (0/−1) shallow, about 0.037 eV from the valence-band top by a hydrogen-like model.", "At a charge of −1, its 4 nearest Se (at first 2.40 to 2.43 Å away) move about 0.1 Å inwards.", "In DD-RSH-CAM some of the charge is in a band at a charge of 0, so that state is left out.", "These further numbers aren't settled. A state at a charge of 0 isn't counted, since some of the charge is in a band. If it is counted, then by DD-RSH-CAM's own states, at 0 and −1, (0/−1) lies 0.07 eV above the valence-band top. The energy of so spread a hole depends on the cell. At its one k-point, the perfect crystal's highest filled level lies 0.21 eV below the valence-band top, and the hole gains up to 0.17 eV by exchange with itself."]}, "run_times": {"this_property": ["Our DFT code, r²SCAN DFPT permittivity and Born charges with their ground state (16 atoms, 120 k-points, further k-points of its own for the field's response): 2.0 min on 16 vCPUs (AMD EPYC).", "Our DFT code, RPA@r²SCAN dielectric matrix at one q-point with its ground state (16 atoms, 2 k-points, 1,504 empty bands, 150 eV screening cutoff): 35 s on 16 vCPUs (AMD EPYC).", "Our DFT code, DD-RSH-CAM single point (16 atoms, 54 k-points): 5.5 min on 16 vCPUs (AMD EPYC).", "Our DFT code, DD-RSH-CAM's screened stand-in single point with band energies (16 atoms, 54 k-points, bands at 1 k-point): 3.6 min on 16 vCPUs (AMD EPYC).", "Our DFT code, HSE06 single point with band energies (16 atoms, 54 k-points, bands at 1 k-point): 3.5 min on 16 vCPUs (AMD EPYC).", "Our DFT code, r²SCAN single point with band energies (16 atoms, 54 k-points, bands at 4 k-points): 27 s on 4 vCPUs (AMD EPYC).", "Our DFT code, r²SCAN DFPT permittivity and Born charges with their ground state (16 atoms, 36 k-points): 6.0 min on 16 vCPUs (AMD EPYC).", "Our DFT code, r²SCAN DFPT Γ-point phonons with their ground state (16 atoms, 36 k-points): 62 min on 16 vCPUs (AMD EPYC).", "pydefect, finite-size charge corrections, 6 runs: 2 to 3 s each on 4 vCPUs (Intel Xeon), summing to 14 s.", "Its runs, timed or not, include those on the perfect crystal, and the semilocal search for the defect's structures."]}}